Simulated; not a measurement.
{"material": "amorphous PrTaO₄ on GaN", "family": "amorphous insulators on GaN and silicon carbide", "design": {"channel": "GaN", "host": "Pr", "guest": "Ta", "share": 0.5, "nitrogen": 0}, "what": "one cell of amorphous PrTaO₄", "formula": "Pr16Ta16O64", "method": "Quenched from the melt with the learned potential PET-MAD, which also gave the vibrations, and relaxed with its cell in r²SCAN (our DFT code). The gap with vibrations is from one snapshot, so its difference from the gap at rest is noisy. A gap is at Γ. It passes over one filled level for every 20 anions, and up to as many empty ones that are spread over fewer than ten atoms. The optical permittivity is from r²SCAN in VASP.", "check_against_measurements": {"summary": "Barriers for holes were compared with 18 photoemission values from three groups, mostly of simple oxides on GaN. A change of insulator within one group's values was 0.63 eV off, against 1.03 eV for predicting no change, but among the metal oxides alone it was hardly better than predicting no change. Barriers for electrons failed the same check (1.6 eV off, no better than no change), and oxynitrides, the interface's own dipole and the other properties are unchecked.", "properties": {"barrier for holes": {"bar": "missed, with an error in a change of 0.63 eV, where 0.5 was allowed and predicting no change gives 1.03", "least_change_taken_as_resolved": "0.65 eV"}}, "failed": {"barrier for electrons": "an error in a change of 1.63 eV, against a bar of 0.50 and 1.60 for predicting no change"}}, "known_limit": "Against 12 measured cases on GaN and SiC, ten of this method's conduction edges were within about 0.8 eV, as often high as low. MgO's was about 3 eV too low, and that of an oxide of Al and Ti 1.5 eV too high. So a change in the barrier for electrons between insulators was no better than predicting none. Where our DFT code holds a lanthanide's 4f shell in the core, it uses pslibrary's PAW files with an added f projector. That projector was set by agreement with VASP, so a repeat in VASP isn't wholly independent.", "caveats": ["The learned potential treated Pr as La. DFT has Pr with its 4f shell in the core, so the edges leave out any 4f levels.", "By our own rule, a cell is partly crystallised if its cations' strongest Bragg peak is over half a perfect crystal's. Glassy ones have 0.15 to 0.4 of it, and some lie between.", "The hybrid's gaps of these glasses can miss those of real films by about 2 eV either way. Silica's is 9.9 eV against a measured 8.9 (Afanas'ev and Stesmans, 2000), and MgO's barriers on GaN are 2.3 eV for holes and 0.1 for electrons, against a measured 1.2 and 2.8 (Supardan and colleagues, 2019)."], "quench_ps": 14.4, "partly_crystallised": false, "density_g_cm3": 7.169, "optical_permittivity_zz": 4.072, "gap_ev": {"r2scan": 4.248, "hse06": 5.296, "dielectric_dependent_pbe0": 6.022, "dielectric_dependent_pbe0_with_vibrations": 5.814}, "cations": {"Pr": {"anions_around": 7.688, "median_bond_angstrom": 2.471}, "Ta": {"anions_around": 5.688, "median_bond_angstrom": 1.97}}, "largest_force_left_ev_angstrom": 0.026, "structure_from_learned_potential": {"lattice_angstrom": [[11.397, 0.0, 0.0], [0.0, 11.397, 0.0], [0.0, 0.0, 11.397]], "sites_fractional": [["O", 0.8067, 0.1891, 0.2372], ["Ta", 0.1321, 0.7113, 0.6592], ["O", 0.5263, 0.2902, 0.3372], ["O", 0.8235, 0.2193, 0.5172], ["Ta", 0.7431, 0.3679, 0.5305], ["Ta", 0.2716, 0.1775, 0.764], ["O", 0.1452, 0.4176, 0.3864], ["O", 0.8267, 0.454, 0.6358], ["O", 0.6669, 0.1071, 0.3798], ["O", 0.1722, 0.0428, 0.116], ["Pr", 0.6031, 0.5084, 0.2906], ["O", 0.5204, 0.7035, 0.2561], ["Ta", 0.8548, 0.1108, 0.3842], ["O", 0.2126, 0.815, 0.9901], ["Ta", 0.4793, 0.595, 0.7728], ["Pr", 0.3709, 0.0291, 0.1525], ["Pr", 0.9529, 0.4268, 0.2531], ["O", 0.6124, 0.484, 0.5065], ["Pr", 0.3971, 0.6673, 0.0818], ["O", 0.4031, 0.4681, 0.6731], ["O", 0.5755, 0.083, 0.1588], ["Pr", 0.3343, 0.8687, 0.8231], ["O", 0.5457, 0.2994, 0.919], ["O", 0.9936, 0.0527, 0.5061], ["O", 0.1434, 0.8692, 0.7407], ["O", 0.1958, 0.7442, 0.4964], ["O", 0.5952, 0.2837, 0.5903], ["O", 0.132, 0.7928, 0.2165], ["O", 0.7933, 0.2641, 0.8707], ["O", 0.3933, 0.5055, 0.9024], ["Pr", 0.9831, 0.8371, 0.3594], ["O", 0.6936, 0.012, 0.9307], ["O", 0.7425, 0.5651, 0.1466], ["O", 0.4912, 0.7045, 0.6502], ["O", 0.9694, 0.7899, 0.0091], ["O", 0.6277, 0.5369, 0.7871], ["O", 0.3754, 0.24, 0.1087], ["O", 0.9579, 0.0315, 0.7699], ["Ta", 0.1072, 0.7105, 0.0818], ["Ta", 0.4629, 0.396, 0.5385], ["Pr", 0.1301, 0.2357, 0.5007], ["Pr", 0.4081, 0.7588, 0.4264], ["O", 0.4386, 0.4657, 0.124], ["O", 0.009, 0.6181, 0.3757], ["O", 0.4205, 0.1593, 0.7104], ["Ta", 0.584, 0.8682, 0.6332], ["O", 0.4441, 0.9461, 0.3306], ["Ta", 0.639, 0.2088, 0.2368], ["Ta", 0.414, 0.3517, 0.9928], ["O", 0.1529, 0.5486, 0.5912], ["O", 0.429, 0.9135, 0.5819], ["O", 0.2087, 0.5856, 0.0459], ["O", 0.6856, 0.8046, 0.7665], ["O", 0.5185, 0.9474, 0.7944], ["O", 0.8311, 0.7794, 0.2292], ["Ta", 0.0402, 0.9768, 0.6465], ["Pr", 0.6534, 0.8877, 0.2761], ["O", 0.2435, 0.0558, 0.8742], ["O", 0.4838, 0.7166, 0.8914], ["O", 0.1819, 0.0784, 0.6444], ["Pr", 0.313, 0.3607, 0.2733], ["O", 0.0444, 0.3373, 0.8643], ["O", 0.8858, 0.3839, 0.0587], ["O", 0.6962, 0.7883, 0.0408], ["O", 0.9795, 0.1374, 0.0412], ["O", 0.106, 0.3095, 0.1598], ["Pr", 0.8191, 0.6403, 0.7337], ["O", 0.0259, 0.6342, 0.7584], ["O", 0.4119, 0.4947, 0.4172], ["O", 0.8189, 0.6115, 0.9276], ["O", 0.6195, 0.81, 0.482], ["O", 0.4728, 0.8958, 0.023], ["O", 0.2671, 0.6165, 0.3026], ["Ta", 0.1591, 0.582, 0.4204], ["O", 0.6406, 0.0224, 0.614], ["Pr", 0.4854, 0.0994, 0.4872], ["O", 0.8156, 0.9494, 0.3972], ["Ta", 0.933, 0.2706, 0.9559], ["O", 0.2203, 0.1608, 0.3133], ["O", 0.2919, 0.2968, 0.8901], ["O", 0.9799, 0.0315, 0.2713], ["O", 0.6462, 0.3463, 0.145], ["Ta", 0.8337, 0.6904, 0.0846], ["Pr", 0.1869, 0.4708, 0.8037], ["Ta", 0.0865, 0.1516, 0.2096], ["Pr", 0.0617, 0.9694, 0.9545], ["O", 0.9915, 0.8185, 0.5929], ["Pr", 0.6315, 0.1443, 0.7843], ["O", 0.979, 0.6051, 0.1327], ["O", 0.9913, 0.2328, 0.3505], ["O", 0.2698, 0.6765, 0.7494], ["O", 0.7817, 0.4135, 0.3757], ["Pr", 0.7044, 0.4422, 0.9736], ["O", 0.1949, 0.3037, 0.6838], ["Ta", 0.6113, 0.8757, 0.924], ["O", 0.3549, 0.2765, 0.4925]]}, "structure_after_r2scan": {"lattice_angstrom": [[11.315, -0.051, -0.207], [-0.051, 11.264, -0.037], [-0.207, -0.037, 11.224]], "sites_fractional": [["O", 0.7918, 0.2015, 0.236], ["Ta", 0.1408, 0.7065, 0.6625], ["O", 0.514, 0.2993, 0.3312], ["O", 0.8157, 0.2293, 0.5197], ["Ta", 0.73, 0.376, 0.5229], ["Ta", 0.2785, 0.1817, 0.7778], ["O", 0.1335, 0.4107, 0.3899], ["O", 0.8208, 0.4715, 0.6201], ["O", 0.6557, 0.1163, 0.3771], ["O", 0.1684, 0.0406, 0.1261], ["Pr", 0.5919, 0.5117, 0.2744], ["O", 0.5141, 0.7061, 0.2457], ["Ta", 0.8428, 0.1146, 0.3872], ["O", 0.248, 0.8164, 0.0304], ["Ta", 0.4906, 0.5975, 0.7667], ["Pr", 0.3674, 0.0124, 0.1363], ["Pr", 0.9421, 0.4205, 0.2586], ["O", 0.5928, 0.4919, 0.4877], ["Pr", 0.4038, 0.6663, 0.0607], ["O", 0.4014, 0.4666, 0.679], ["O", 0.5758, 0.0745, 0.1554], ["Pr", 0.3454, 0.8722, 0.8294], ["O", 0.554, 0.292, 0.904], ["O", 0.9844, 0.0538, 0.5165], ["O", 0.1464, 0.8652, 0.7561], ["O", 0.2023, 0.7395, 0.4958], ["O", 0.5853, 0.2953, 0.5878], ["O", 0.1276, 0.8142, 0.238], ["O", 0.8022, 0.2696, 0.8515], ["O", 0.4364, 0.5062, 0.9153], ["Pr", 0.9762, 0.8361, 0.3697], ["O", 0.7063, 0.0235, 0.9253], ["O", 0.7435, 0.557, 0.138], ["O", 0.4927, 0.705, 0.6391], ["O", 0.9915, 0.7775, 0.0279], ["O", 0.6417, 0.5415, 0.7729], ["O", 0.3852, 0.2279, 0.1139], ["O", 0.9652, 0.0292, 0.7844], ["Ta", 0.1262, 0.6976, 0.118], ["Ta", 0.4479, 0.4075, 0.5328], ["Pr", 0.1269, 0.2322, 0.5079], ["Pr", 0.4045, 0.7646, 0.4213], ["O", 0.4197, 0.4665, 0.14], ["O", 0.0036, 0.6128, 0.3916], ["O", 0.4192, 0.1591, 0.7087], ["Ta", 0.5861, 0.8733, 0.6245], ["O", 0.4383, 0.9495, 0.3234], ["Ta", 0.6242, 0.2115, 0.2301], ["Ta", 0.4423, 0.3464, 0.0108], ["O", 0.1601, 0.5453, 0.5941], ["O", 0.4258, 0.9162, 0.5743], ["O", 0.2089, 0.5868, 0.017], ["O", 0.6981, 0.8134, 0.7563], ["O", 0.5264, 0.9506, 0.7852], ["O", 0.8268, 0.7679, 0.2376], ["Ta", 0.0428, 0.9764, 0.6572], ["Pr", 0.6479, 0.887, 0.2693], ["O", 0.2577, 0.0546, 0.8906], ["O", 0.5021, 0.7233, 0.8826], ["O", 0.1842, 0.074, 0.6538], ["Pr", 0.2943, 0.3528, 0.2673], ["O", 0.0581, 0.3336, 0.8824], ["O", 0.8815, 0.3696, 0.0594], ["O", 0.7196, 0.7959, 0.0328], ["O", 0.9746, 0.1227, 0.0413], ["O", 0.0997, 0.3029, 0.164], ["Pr", 0.8312, 0.6492, 0.7296], ["O", 0.0368, 0.6274, 0.7608], ["O", 0.3674, 0.515, 0.4249], ["O", 0.8301, 0.6109, 0.9265], ["O", 0.6145, 0.811, 0.4711], ["O", 0.4892, 0.8973, 0.0148], ["O", 0.2204, 0.608, 0.2604], ["Ta", 0.1589, 0.5761, 0.4191], ["O", 0.6394, 0.0286, 0.6006], ["Pr", 0.4734, 0.1038, 0.481], ["O", 0.8038, 0.952, 0.4014], ["Ta", 0.9374, 0.2607, 0.9538], ["O", 0.2087, 0.1551, 0.3278], ["O", 0.3111, 0.3032, 0.9007], ["O", 0.9611, 0.0301, 0.2729], ["O", 0.61, 0.3463, 0.118], ["Ta", 0.8446, 0.6841, 0.0876], ["Pr", 0.1967, 0.4748, 0.8232], ["Ta", 0.0757, 0.1437, 0.2153], ["Pr", 0.0731, 0.9548, 0.9637], ["O", 0.9962, 0.8129, 0.5971], ["Pr", 0.6334, 0.1517, 0.7745], ["O", 0.9884, 0.5957, 0.1477], ["O", 0.9808, 0.2311, 0.3547], ["O", 0.2826, 0.677, 0.7587], ["O", 0.7644, 0.4146, 0.3644], ["Pr", 0.7128, 0.4377, 0.9548], ["O", 0.1934, 0.3017, 0.6956], ["Ta", 0.6281, 0.8827, 0.9172], ["O", 0.3448, 0.28, 0.4881]]}, "run_times": ["r²SCAN and HSE06 on the channel's crystal in our DFT code (4 atoms): 11 s on 16 vCPUs (Intel Xeon).", "melt, quench and vibrations of the glass with PET-MAD, 6 runs (96 atoms): 1,605 to 1,787 s each on 4 vCPUs (AMD EPYC).", "r²SCAN relaxation of the glass in our DFT code, 6 runs (96 atoms): 270 to 1,523 s each on 16 vCPUs (Intel Xeon).", "levels of the glass in our DFT code, once with HSE06 and twice with dielectric-dependent PBE0, 6 runs (96 atoms): 278 to 512 s each on 16 vCPUs (Intel Xeon).", "melt and quench of the insulator on the channel with PET-MAD, 10 runs (279 atoms): 1,014 to 1,425 s each on 16 vCPUs (AMD EPYC).", "r²SCAN relaxation of the stack in our DFT code, 10 runs (369 atoms): 547 to 2,892 s each on 16 vCPUs (Intel Xeon)."]}